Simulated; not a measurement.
{"formula": "KCuS", "space_group": "Pnma", "property": "point defect", "of": {"defect": "F on S's site"}, "method": {"name": "HSE06 supercell at one k-point, with the atoms held where r²SCAN+rVV10 left them after a search in PBEsol, and corrected for its size", "program": "VASP 6.6.1, with our DFT code for the band gap and the permittivities, and pydefect 0.10.1 for the correction"}, "notes": ["Charges from +1 to −1 were calculated, in a supercell of 48 atoms whose images lie 12.1 Å apart. There, at one mean-value k-point, away from Γ, VASP relaxed eleven defect structures with PBEsol, and then, with r²SCAN+rVV10, the best at each charge that the defect held. A relaxation stops, often at its first step in the second functional, once it is predicted to gain under 4 meV more in the first or 8 meV in the second, and that gain is counted. One that runs out of steps may have up to 50 meV left. The size correction (after Kumagai and Oba) uses a static permittivity of 5.1 to 6.7 by axis.", "Only the nearest neighbours are listed, so longer bonds may be left out.", "The remaining notes are on the crystal's structure and ground state.", "A real form can lie above another if it is made at high pressure or temperature. DFT can also misrank two forms, as r²SCAN puts rutile above anatase, and hcp Co above bcc.", "r²SCAN+rVV10 puts Cu's and Ag's filled d levels too high, so such a compound's gap is typically 0.6 to 1.1 eV too narrow, and can close."], "caution": "Some of these results are doubtful; see the notes after them.", "values": {"host_band_gap_eV": 2.94, "stable_charges": [1, 0, -1], "transition_levels": [{"charges": "+1/0", "above_valence_band_eV": 1.7, "below_conduction_band_eV": 1.25}, {"charges": "0/-1", "above_valence_band_eV": 1.85, "below_conduction_band_eV": 1.1}]}, "structure": {"cell": {"a": 10.629, "b": 5.224, "c": 6.179}, "sites": [["K", "4c", 0.1556, 0.25, 0.4791], ["Cu", "4a", 0, 0, 0], ["S", "4c", 0.4114, 0.25, 0.7278]], "relaxed_in": "r²SCAN+rVV10", "starting_structure": "a calculated one from the Materials Project"}, "ground_state": {"method": "r²SCAN+rVV10", "program": "our DFT code", "energy_above_hull_meV_per_atom": 24, "magnetic_order": "none"}, "notes_on_the_results": {"notes": ["VASP then ran HSE06 on three of the defect's structures and on the perfect cell, with the atoms held. Those are the states that were stable in r²SCAN or might become so, and the hybrid hasn't tested any other charge. The valence-band top is the perfect cell's highest level, moved by r²SCAN's step from its k-point to the true top, and the gap of 2.9 eV is HSE06's by our DFT code.", "As the Fermi level rises through the gap, the defect's charge goes from +1 to 0, then −1. (+1/0) lies 1.70 eV above the valence-band top and 1.25 eV below the conduction-band bottom. (0/−1) lies 1.85 eV above the valence-band top and 1.10 eV below the conduction-band bottom.", "Counting from the valence-band top, the study from r²SCAN+rVV10's energies, in the same gap, has (+1/0) at 1.56 eV; (0/−1) at 1.81 eV.", "At a charge of +1, it has 2 Cu at 1.95 Å, where S had 2 Cu at 2.14 Å. At a charge of 0, with one unpaired electron and 57% of the atoms' spin on two Cu, it has 1 Cu at 1.97 Å and 3 K at 2.56 to 2.88 Å, where S had 2 Cu at 2.14 Å (of which 1 Cu is now 3.15 Å away), and lies 0.7 Å off the site. At a charge of −1, it has 4 K at 2.52 to 2.70 Å, where S had 2 Cu at 2.14 Å (of which 2 Cu are now 3.79 Å away), and lies 1.5 Å off the site, and 2 K atoms have moved 0.7 to 0.8 Å towards the defect's site.", "The charge 0 is stable by only 0.08 eV, which is within this method's error, so it may not be stable at all. HSE06 often makes so wide a gap too narrow, by a few tenths of an eV or, in the widest, by over 2 eV, so levels may lie further from one edge or both than is given, and one just inside the true gap may be missed.", "The remaining notes are on the crystal's structure and ground state.", "Another structure of this formula, one from Alexandria in space group Cmcm, lies 12 meV per atom below the crystal."], "on_the_method": {"known_error": "Twenty donors' levels were 0.13 eV from measured ones on average, but the eight deeper than 0.1 eV were 0.3 off and the worst 1.2."}}, "run_times": {"this_property": ["Our DFT code, r²SCAN single point, 2 runs (12 atoms): 11 s (36 k-points) and 14 s (108 k-points) on 4 vCPUs (AMD EPYC).", "Our DFT code, r²SCAN single point with band energies (12 atoms, 36 k-points, bands at 67 k-points): 7 s on 16 vCPUs (AMD EPYC).", "Our DFT code, r²SCAN single point with band energies (12 atoms, 36 k-points, bands at 15 k-points): 12 s on 4 vCPUs (AMD EPYC).", "Our DFT code, HSE06 single point with band energies (12 atoms, 32 k-points, bands at 1 k-point): 89 s on 16 vCPUs (AMD EPYC).", "Our DFT code, r²SCAN single point with band energies (12 atoms, 64 k-points, bands at 4 k-points): 13 s on 4 vCPUs (AMD EPYC).", "Our DFT code, r²SCAN DFPT Γ-point phonons, permittivity and Born charges with their ground state (12 atoms, 48 k-points, further k-points of its own for the field's response): 76 s on 16 vCPUs (AMD EPYC).", "pydefect, finite-size charge corrections, 12 runs: 2 s each on 4 vCPUs, summing to 24 s.", "Its runs, timed or not, include those on the perfect crystal, and the semilocal search for the defect's structures."]}}